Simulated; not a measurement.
{"formula": "In2S3", "space_group": "C2/m", "property": "Bader charges", "method": {"name": "r²SCAN, with Bader's analysis of the density", "program": "our DFT code", "known_error": "In our tests on over 100 crystals, our DFT code's and VASP's mean charges of an element differed by 0.01 e in the median, and by about 0.3 e at most, in perchlorates, where our DFT code's match a calculation with all the electrons."}, "notes": ["A Bader charge is not an oxidation state: in a salt it's usually smaller, and in an alloy it also counts how the atoms share the space.", "Our own script averages the atoms' charges, and gives any maximum of the density on a bond between two like atoms of a non-metal or metalloid to those atoms.", "The remaining notes are on the crystal's structure and ground state.", "The gap in r²SCAN is typically 20 to 30% too narrow, by our tests."], "values": {"mean_charges_e": {"In": 1.44, "S": -0.96}, "mean_basin_volumes_Å3": {"In": 15.2, "S": 28.4}}, "structure": {"cell": {"a": 6.575, "b": 11.39, "c": 6.594, "beta": 109.81}, "sites": [["In", "2a", 0, 0, 0], ["In", "2d", 0, 0.5, 0.5], ["In", "4g", 0, 0.3419, 0], ["S", "4i", 0.2615, 0, 0.7434], ["S", "8j", 0.2478, 0.3397, 0.7711]], "relaxed_in": "r²SCAN", "starting_structure": "a calculated one from the Alexandria database"}, "ground_state": {"method": "r²SCAN", "program": "our DFT code", "energy_above_hull_meV_per_atom": 32, "magnetic_order": "none"}, "notes_on_the_results": {"notes": ["The remaining notes are on the crystal's structure and ground state.", "The crystal lies 32 meV per atom above another structure of this formula, a measured one (COD 4000813) in space group I4_1/amd."]}, "run_times": {"this_property": ["Our DFT code, r²SCAN single point with Bader charges (10 atoms, 192 k-points): 42 s on 4 vCPUs (Intel Xeon)."]}}